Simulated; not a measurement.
{"formula": "Pd7Cu4Ag", "space_group": "C2/m", "property": "electric field gradients and quadrupole couplings", "method": {"name": "r²SCAN", "program": "our DFT code", "known_error": "In our tests on 74 crystals, 83 quadrupole couplings of various elements lay typically 10% from the measured ones, and within 25% four times in five, though small ones can be far off."}, "notes": ["The gradients are for atoms at rest. Vzz is the tensor's principal value of largest size. A coupling is the size of eQVzz/h, for the isotope's tabulated quadrupole moment Q (Stone, IAEA, INDC(NDS)-0833, 2021). A site's number counts its element's sites in the structure's order."], "caution": "Some of these results are doubtful; see the notes after them.", "structure": {"cell": {"a": 8.58, "b": 3.784, "c": 10.919, "beta": 107.82}, "sites": [["Pd", "2a", 0, 0, 0], ["Pd", "4i", 0.0043, 0, 0.7538], ["Pd", "4i", 0.3304, 0, 0.8385], ["Pd", "4i", 0.3326, 0, 0.5874], ["Cu", "4i", 0.3291, 0, 0.3265], ["Cu", "4i", 0.332, 0, 0.0818], ["Ag", "2c", 0, 0, 0.5]], "relaxed_in": "r²SCAN", "starting_structure": "a calculated one from the Alexandria database"}, "values": {"sites": {"Pd1": {"Vzz_1e21_V_per_m2": 1.19, "asymmetry": 0.32, "isotope": "105Pd", "quadrupole_coupling_size_MHz": 19.0, "highest_NQR_line_MHz": 5.59}, "Pd2": {"Vzz_1e21_V_per_m2": -1.46, "asymmetry": 0.78, "isotope": "105Pd", "quadrupole_coupling_size_MHz": 23.2, "highest_NQR_line_MHz": 6.37}, "Pd3": {"Vzz_1e21_V_per_m2": -1.47, "asymmetry": 0.31, "isotope": "105Pd", "quadrupole_coupling_size_MHz": 23.4, "highest_NQR_line_MHz": 6.89}, "Pd4": {"Vzz_1e21_V_per_m2": -1.77, "asymmetry": 0.0, "isotope": "105Pd", "quadrupole_coupling_size_MHz": 28.3, "highest_NQR_line_MHz": 8.48}, "Cu1": {"Vzz_1e21_V_per_m2": 0.87, "asymmetry": 0.21, "Vzz_axis": "at 42° to its shortest bond (to Cu)", "isotope": "63Cu", "quadrupole_coupling_size_MHz": 4.65, "highest_NQR_line_MHz": 2.34}, "Cu2": {"Vzz_1e21_V_per_m2": 0.91, "asymmetry": 0.65, "Vzz_axis": "at 52° to its shortest bond (to Pd)", "isotope": "63Cu", "quadrupole_coupling_size_MHz": 4.83, "highest_NQR_line_MHz": 2.58}, "Ag": {"Vzz_1e21_V_per_m2": -2.61, "asymmetry": 0.2}}}, "ground_state": {"method": "r²SCAN", "program": "our DFT code", "energy_above_hull_meV_per_atom": 32, "magnetic_order": "none"}, "notes_on_the_results": {"notes": ["At Cu1, a coarser mesh of k-points changes the gradient by 9%.", "At Cu2, a coarser mesh of k-points changes the gradient by 8%.", "By Löwdin's projections, Cu1's d orbitals hold 9.79 electrons, and dxy + dx²−y² − (dxz + dyz)/2 − dz² is 0.00, with z along the axis of Vzz; Cu2's d orbitals hold 9.78 electrons, and dxy + dx²−y² − (dxz + dyz)/2 − dz² is 0.00, with z along the axis of Vzz. These counts move charge from anions to cations, so they compare only between sites with like neighbours, and to about 0.03 electron. A positive imbalance makes Vzz more positive, but uneven p orbitals, which aren't counted, often outweigh it.", "The gradient at Pd1, Pd2, Pd3 and Pd4 is what is left of large parts that cancel. In our repeats of gradients over 0.3 × 10²¹ V/m² that passed our other checks, our DFT code's and VASP's sizes differed by over a quarter at 3 of 36 sites of Pd and 12 of 55 of Pt.", "At Pd1, Pd2, Pd3, Pd4 and Ag, a coarser mesh of k-points may change the gradient by up to a quarter, or by 0.04 × 10²¹ V/m² where it is small."]}, "run_times": {"this_property": ["Our DFT code, r²SCAN single point with electric field gradients, 2 runs (12 atoms): 28 s (540 k-points) and 45 s (1,152 k-points) on 16 vCPUs (Intel Xeon).", "Our DFT code, r²SCAN single point (12 atoms, 540 k-points): 40 s on 16 vCPUs (Intel Xeon).", "Together these used 30 vCPU-minutes."]}}